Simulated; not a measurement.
{"formula": "HfO2", "crystal": "monoclinic HfO2", "space_group": "P2_1/c", "property": "how much a point defect lowers the lattice thermal conductivity", "of": {"defect": "Be on Hf's site", "site": "4e (0.2237, 0.0417, 0.2922)", "charge": -2, "unpaired_electrons": 0, "guest's_distance_from_that_site_in_r²SCAN_Å": 1.01, "masses_amu": {"Be": 9.0, "Hf": 178.5}, "1e20_per_cm3_as_percent_of_the_atoms": 0.11}, "series": ["Defects on Hf's site in monoclinic HfO2, at a charge of −2, as scatterers of heat", "Be on Hf's site in monoclinic HfO2, at each charge, as a scatterer of heat", "Be on Hf's site in different crystals, at a charge of −2, as a scatterer of heat"], "method": {"programs": "VASP 6.6.1 for the forces, phono3py 4.13 for three-phonon scattering and the Boltzmann equation, FourPhonon 1.3 for four-phonon scattering, and our own scripts for the sum over the three lowest branches, isotope scattering (by Tamura's formula), relaxations, force constants and T-matrix", "steps": ["The defect's spin and starting structure were taken from a separate search of ours in VASP, among several structures. By that search's energies in r²SCAN, set against HSE06's band edges, this is its stable charge for Fermi levels from 1.24 to 5.68 eV above the valence-band top, in a gap of 5.68 eV.", "It was relaxed in r²SCAN in supercells of 72 and 144 sites, and from r²SCAN's structure in HSE06 and in PBEsol in 72, each at that method's own lattice constants, in a uniform background charge. Its distances and stretching constants are given for the large supercell in r²SCAN, and for the small one in the other two.", "In each of those, force constants were calculated for the guest and its first neighbours, and for any far-moved or spin-bearing atoms and their neighbours, by moves of ±0.02 Å, with symmetry used for equivalent atoms. In r²SCAN's small supercell that was done for the nearest 16 atoms, out to about the second neighbours, and every method takes the outer ones' part from there. HSE06 and PBEsol take the change from the small supercell to the large one from r²SCAN. Further out, to about 9 Å, the change in the force constants comes from the defect's strain and the pure crystal's third-order constants.", "Each phonon's rate of scattering is the T-matrix's, which holds to all orders for one defect in an endless crystal (after Mingo and others, 2010). It's averaged over the defect's orientations, multiplied by the concentration, and added to the phonon's other rates. A rate that is given for a frequency is a weighted mean over the phonons within about 12% of it, each scaled to it as the fourth power (or within about 20% and as the square, for the pure crystal's). So near a sharp resonance it can be far from the rate at that very frequency. Mass and bonds interfere, so their separate parts don't add up to the whole. A resonance here is a frequency at which one scattering channel's phase shift rises through an odd multiple of π/2, where that channel scatters as strongly as it can. It may be sharp or very broad, and is counted only if the shift goes on by at least 0.1π before it falls back. The shifts are found with the crystal's spectrum smoothed over about 0.2% of its highest frequency, so a resonance that needs a sharper feature of that spectrum, such as a flat band's edge, isn't counted. In 200 tests on coarser grids of frequencies and wavevectors, 96% gave the same result within 3%. In the others the lowest resonance moved by up to 60%, or was found on only one grid.", "The pure crystal was relaxed in each method, at 0 K and with no thermal expansion. HSE06's was relaxed in r²SCAN with the hybrid's change in the forces and stress added, as found in a supercell of 72 atoms.", "Its harmonic force constants come from moving each atom by ±0.02 Å, in r²SCAN in a supercell of 144 atoms. HSE06's and PBEsol's are those, plus the method's own difference from r²SCAN in 72 atoms. Each supercell has one k-point, away from Γ, and a cutoff of 420 eV. The dipoles' long-range part has VASP's Born charges in PBEsol, and the electronic permittivity in r²SCAN from our DFT code. It's multiplied by 1.03 in HSE06 and 0.92 in PBEsol, as fitted to their distant force constants.", "Its third- and fourth-order constants were fitted to the forces in small, randomly shaken supercells, in r²SCAN and in PBEsol. HSE06 has no fit of its own. It takes r²SCAN's, with the third order multiplied by 1.02, the ratio of the two methods' cubic forces in one shaken supercell.", "The conductivity is the lattice's alone, with three-phonon, four-phonon and natural isotope scattering, and is a mean over directions unless one is named. Relaxation times were summed over a mesh of 2,197 wavevectors, except in the three lowest branches, which our own script summed over 6,000 distinct ones that crowd towards Γ. There the three- and four-phonon rates are interpolated, with the three-phonon ones near Γ calculated on meshes two and four times as fine. For longer waves than were calculated, both are taken to fall as the square of the frequency. What the full solution of the Boltzmann equation adds to the relaxation times' result was taken from a mesh of 125 wavevectors, and the tunnelling between branches was added."], "known_error": "This method missed our pass mark against measurements at 300 K. For 11 impurities that give few free carriers, r²SCAN's added thermal resistivity is typically off by a factor of 1.6, either way, where the mark was 1.5. The worst three are off by 2.5 to 3, and the conductivity itself typically by 22%. Of 21 pairs of their samples that differ clearly, 15 are in the right order. A twelfth impurity gave no result. No oxide is in that check. It's much worse for dopants that give free carriers. For five in Si, 3C-SiC and GaN, the measured added resistivity is typically four times r²SCAN's, and can be far more, probably because the carriers' own scattering is left out. So these values aren't those of a crystal with that many free carriers. The change in the force constants is cut off beyond the nearest atoms, in every method alike. Against r²SCAN's own forces for a frozen sound wave, on ten dopants, that put the bonds' part of the scattering off by about 10% in the middle of the acoustic band, and by a typical factor of 1.5 (2.7 at worst) at the lowest frequencies tested, either way. Against published calculations of 12 defects, r²SCAN's added resistivity is within 40% for nine. For three shallow dopants it's about two to four times smaller than theirs, which we haven't explained."}, "results": {"r²SCAN": {"mean_conductivity_at_300_K_without_free_carriers_W_per_m_K": {"pure": 13.1, "1e17 per cm³": 13.1, "1e18 per cm³": 13.0, "1e19 per cm³": 12.6, "1e20 per cm³": 9.93, "1e21 per cm³": 4.78}, "defects_per_cm3_that_lower_it_by": {"a tenth": 3.1e+19, "half": 4.3e+20}, "with_1e20_defects_per_cm3": {"fall_at_300_K_percent": 24, "added_thermal_resistivity_at_300_K_m_K_per_kW": 24, "conductivity_at_300_K_with_part_of_the_scattering_W_per_m_K": {"the change of mass alone": 12.2, "the change of the bonds alone": 9.1}, "other_conductivities_W_per_m_K": {"along a, at 300 K": {"pure": 13.1, "with_defects": 9.88}, "along b, at 300 K": {"pure": 14.9, "with_defects": 11.2}, "across a and b, at 300 K": {"pure": 11.2, "with_defects": 8.7}, "at 200 K": {"pure": 21.7, "with_defects": 14.0}, "at 400 K": {"pure": 9.51, "with_defects": 7.81}, "at 600 K": {"pure": 6.32, "with_defects": 5.59}, "with boundaries that limit free paths to 20 nm, at 300 K": {"pure": 5.41, "with_defects": 4.5}, "with boundaries that limit free paths to 100 nm, at 300 K": {"pure": 8.42, "with_defects": 6.43}, "with boundaries that limit free paths to 1000 nm, at 300 K": {"pure": 11.4, "with_defects": 8.43}}, "below_which_half_of_the_heat_is_carried_by_relaxation_times_at_300_K": {"frequency_THz": {"pure": 2.3}, "free_path_nm": {"pure": 41}}, "mean_scattering_rates_of_phonons_at_300_K_per_ns": {"1.5 THz": {"by_the_defects": 12, "by_their_mass_alone": 0.89, "by_their_bonds_alone": 23, "in_the_pure_crystal": 40}, "2 THz": {"by_the_defects": 39, "by_their_mass_alone": 2.6, "by_their_bonds_alone": 140, "in_the_pure_crystal": 61}, "3 THz": {"by_the_defects": 74, "by_their_mass_alone": 14, "by_their_bonds_alone": 90, "in_the_pure_crystal": 120}, "4 THz": {"by_the_defects": 83, "by_their_mass_alone": 39, "by_their_bonds_alone": 80, "in_the_pure_crystal": 180}, "6 THz": {"by_the_defects": 99, "by_their_mass_alone": 53, "by_their_bonds_alone": 93, "in_the_pure_crystal": 330}, "8 THz": {"by_the_defects": 94, "by_their_mass_alone": 16, "by_their_bonds_alone": 99, "in_the_pure_crystal": 670}}}, "lowest_resonance": {"frequency_THz": 4.4}, "the_guest's_neighbours": [{"to": "1 O", "distance_Å": 1.53, "stretching_constant_eV_per_Å2": 12.0}, {"to": "1 O", "distance_Å": 1.55, "stretching_constant_eV_per_Å2": 9.9}, {"to": "1 O", "distance_Å": 1.59, "stretching_constant_eV_per_Å2": 7.7}, {"to": "1 O", "distance_Å": 2.92, "stretching_constant_eV_per_Å2": -1.1}, {"to": "1 O", "distance_Å": 3.04, "stretching_constant_eV_per_Å2": -1.2}, {"to": "2 O", "distance_Å": 3.06, "stretching_constant_eV_per_Å2": -0.9}], "Hf's_neighbours_in_the_pure_crystal": [{"to": "1 O", "distance_Å": 2.03, "stretching_constant_eV_per_Å2": 7.6}, {"to": "1 O", "distance_Å": 2.04, "stretching_constant_eV_per_Å2": 6.7}, {"to": "2 O", "distance_Å": 2.13, "stretching_constant_eV_per_Å2": 4.0}, {"to": "1 O", "distance_Å": 2.15, "stretching_constant_eV_per_Å2": 3.6}, {"to": "1 O", "distance_Å": 2.22, "stretching_constant_eV_per_Å2": 0.2}, {"to": "1 O", "distance_Å": 2.24, "stretching_constant_eV_per_Å2": 1.1}], "principal_stiffnesses_against_moving_that_atom_alone_eV_per_Å2": {"Be": [8.4, 16.5, 26.1], "Hf in the pure crystal": [23.6, 24.7, 25.1]}}, "HSE06": {"mean_conductivity_at_300_K_without_free_carriers_W_per_m_K": {"pure": 13.0, "1e17 per cm³": 13.0, "1e18 per cm³": 13.0, "1e19 per cm³": 12.6, "1e20 per cm³": 9.93, "1e21 per cm³": 4.79}, "defects_per_cm3_that_lower_it_by": {"a tenth": 3.1e+19, "half": 4.4e+20}, "with_1e20_defects_per_cm3": {"fall_at_300_K_percent": 24, "added_thermal_resistivity_at_300_K_m_K_per_kW": 24, "conductivity_at_300_K_with_part_of_the_scattering_W_per_m_K": {"the change of mass alone": 12.2, "the change of the bonds alone": 9.11}, "other_conductivities_W_per_m_K": {"along a, at 300 K": {"pure": 13.2, "with_defects": 9.97}, "along b, at 300 K": {"pure": 14.6, "with_defects": 11.0}, "across a and b, at 300 K": {"pure": 11.4, "with_defects": 8.82}, "at 200 K": {"pure": 21.7, "with_defects": 14.0}, "at 400 K": {"pure": 9.49, "with_defects": 7.81}, "at 600 K": {"pure": 6.31, "with_defects": 5.6}, "with boundaries that limit free paths to 20 nm, at 300 K": {"pure": 5.4, "with_defects": 4.49}, "with boundaries that limit free paths to 100 nm, at 300 K": {"pure": 8.4, "with_defects": 6.42}, "with boundaries that limit free paths to 1000 nm, at 300 K": {"pure": 11.3, "with_defects": 8.44}}, "below_which_half_of_the_heat_is_carried_by_relaxation_times_at_300_K": {"frequency_THz": {"pure": 2.3}, "free_path_nm": {"pure": 41}}, "mean_scattering_rates_of_phonons_at_300_K_per_ns": {"1.5 THz": {"by_the_defects": 12, "by_their_mass_alone": 0.86, "by_their_bonds_alone": 21, "in_the_pure_crystal": 40}, "2 THz": {"by_the_defects": 37, "by_their_mass_alone": 2.6, "by_their_bonds_alone": 130, "in_the_pure_crystal": 61}, "3 THz": {"by_the_defects": 74, "by_their_mass_alone": 14, "by_their_bonds_alone": 93, "in_the_pure_crystal": 120}, "4 THz": {"by_the_defects": 82, "by_their_mass_alone": 38, "by_their_bonds_alone": 80, "in_the_pure_crystal": 190}, "6 THz": {"by_the_defects": 100, "by_their_mass_alone": 53, "by_their_bonds_alone": 94, "in_the_pure_crystal": 330}, "8 THz": {"by_the_defects": 95, "by_their_mass_alone": 17, "by_their_bonds_alone": 99, "in_the_pure_crystal": 670}}}, "lowest_resonance": {"frequency_THz": 4.4}, "the_guest's_neighbours": [{"to": "1 O", "distance_Å": 1.52, "stretching_constant_eV_per_Å2": 12.8}, {"to": "1 O", "distance_Å": 1.54, "stretching_constant_eV_per_Å2": 10.7}, {"to": "1 O", "distance_Å": 1.58, "stretching_constant_eV_per_Å2": 8.5}, {"to": "1 O", "distance_Å": 2.94, "stretching_constant_eV_per_Å2": -1.1}, {"to": "1 O", "distance_Å": 3.06, "stretching_constant_eV_per_Å2": -1.2}, {"to": "2 O", "distance_Å": 3.08, "stretching_constant_eV_per_Å2": -0.9}], "Hf's_neighbours_in_the_pure_crystal": [{"to": "1 O", "distance_Å": 2.03, "stretching_constant_eV_per_Å2": 7.2}, {"to": "1 O", "distance_Å": 2.04, "stretching_constant_eV_per_Å2": 6.5}, {"to": "2 O", "distance_Å": 2.12, "stretching_constant_eV_per_Å2": 4.0}, {"to": "1 O", "distance_Å": 2.15, "stretching_constant_eV_per_Å2": 3.6}, {"to": "1 O", "distance_Å": 2.22, "stretching_constant_eV_per_Å2": -0.2}, {"to": "1 O", "distance_Å": 2.23, "stretching_constant_eV_per_Å2": 1.0}], "principal_stiffnesses_against_moving_that_atom_alone_eV_per_Å2": {"Be": [8.7, 17.6, 27.1], "Hf in the pure crystal": [24.0, 25.2, 25.5]}}, "PBEsol": {"mean_conductivity_at_300_K_without_free_carriers_W_per_m_K": {"pure": 13.2, "1e17 per cm³": 13.2, "1e18 per cm³": 13.2, "1e19 per cm³": 12.7, "1e20 per cm³": 9.91, "1e21 per cm³": 4.72}, "defects_per_cm3_that_lower_it_by": {"a tenth": 2.9e+19, "half": 4.1e+20}, "with_1e20_defects_per_cm3": {"fall_at_300_K_percent": 25, "added_thermal_resistivity_at_300_K_m_K_per_kW": 25, "conductivity_at_300_K_with_part_of_the_scattering_W_per_m_K": {"the change of mass alone": 12.3, "the change of the bonds alone": 9.04}, "other_conductivities_W_per_m_K": {"along a, at 300 K": {"pure": 13.0, "with_defects": 9.72}, "along b, at 300 K": {"pure": 15.4, "with_defects": 11.4}, "across a and b, at 300 K": {"pure": 11.3, "with_defects": 8.61}, "at 200 K": {"pure": 22.2, "with_defects": 14.0}, "at 400 K": {"pure": 9.56, "with_defects": 7.77}, "at 600 K": {"pure": 6.33, "with_defects": 5.57}, "with boundaries that limit free paths to 20 nm, at 300 K": {"pure": 5.37, "with_defects": 4.43}, "with boundaries that limit free paths to 100 nm, at 300 K": {"pure": 8.44, "with_defects": 6.37}, "with boundaries that limit free paths to 1000 nm, at 300 K": {"pure": 11.4, "with_defects": 8.37}}, "below_which_half_of_the_heat_is_carried_by_relaxation_times_at_300_K": {"frequency_THz": {"pure": 2.3}, "free_path_nm": {"pure": 42}}, "mean_scattering_rates_of_phonons_at_300_K_per_ns": {"1.5 THz": {"by_the_defects": 13, "by_their_mass_alone": 0.92, "by_their_bonds_alone": 28, "in_the_pure_crystal": 40}, "2 THz": {"by_the_defects": 42, "by_their_mass_alone": 2.7, "by_their_bonds_alone": 160, "in_the_pure_crystal": 60}, "3 THz": {"by_the_defects": 75, "by_their_mass_alone": 14, "by_their_bonds_alone": 86, "in_the_pure_crystal": 120}, "4 THz": {"by_the_defects": 82, "by_their_mass_alone": 39, "by_their_bonds_alone": 79, "in_the_pure_crystal": 180}, "6 THz": {"by_the_defects": 97, "by_their_mass_alone": 52, "by_their_bonds_alone": 90, "in_the_pure_crystal": 320}, "8 THz": {"by_the_defects": 90, "by_their_mass_alone": 15, "by_their_bonds_alone": 95, "in_the_pure_crystal": 670}}}, "lowest_resonance": {"frequency_THz": 4.4}, "the_guest's_neighbours": [{"to": "1 O", "distance_Å": 1.54, "stretching_constant_eV_per_Å2": 12.2}, {"to": "1 O", "distance_Å": 1.55, "stretching_constant_eV_per_Å2": 10.4}, {"to": "1 O", "distance_Å": 1.59, "stretching_constant_eV_per_Å2": 8.0}, {"to": "1 O", "distance_Å": 2.9, "stretching_constant_eV_per_Å2": -1.1}, {"to": "1 O", "distance_Å": 3.01, "stretching_constant_eV_per_Å2": -1.2}, {"to": "1 O", "distance_Å": 3.02, "stretching_constant_eV_per_Å2": -1.0}, {"to": "1 O", "distance_Å": 3.04, "stretching_constant_eV_per_Å2": -0.8}], "Hf's_neighbours_in_the_pure_crystal": [{"to": "1 O", "distance_Å": 2.03, "stretching_constant_eV_per_Å2": 7.2}, {"to": "1 O", "distance_Å": 2.04, "stretching_constant_eV_per_Å2": 6.7}, {"to": "2 O", "distance_Å": 2.13, "stretching_constant_eV_per_Å2": 4.1}, {"to": "1 O", "distance_Å": 2.15, "stretching_constant_eV_per_Å2": 3.5}, {"to": "1 O", "distance_Å": 2.22, "stretching_constant_eV_per_Å2": 0.3}, {"to": "1 O", "distance_Å": 2.22, "stretching_constant_eV_per_Å2": 1.7}], "principal_stiffnesses_against_moving_that_atom_alone_eV_per_Å2": {"Be": [7.6, 16.4, 25.1], "Hf in the pure crystal": [23.0, 24.4, 24.5]}}}, "agreement": "At 300 K, 1e20 of these defects per cm³ lower the mean conductivity by 24% in r²SCAN, 24% in HSE06 and 25% in PBEsol. So the methods agree closely on the added resistivity, whose largest value is 1.05 times the smallest. Beside that of the Hf that it replaces, the guest's mean stiffness is 31% lower in r²SCAN, 28% lower in HSE06 and 32% lower in PBEsol. In every method the change of the bonds alone scatters more than that of mass. The lowest resonance is at 4.4 THz in r²SCAN, 4.4 THz in HSE06 and 4.4 THz in PBEsol.", "structure": {"host": {"cell_in_Å": {"r²SCAN": {"a": 5.09, "b": 5.158, "c": 5.266, "β": 99.473}, "HSE06": {"a": 5.091, "b": 5.147, "c": 5.263, "β": 99.523}, "PBEsol": {"a": 5.075, "b": 5.156, "c": 5.243, "β": 99.625}}, "sites_in_r²SCAN": [["Hf", "4e", 0.2237, 0.0417, 0.2922], ["O", "4e", 0.0523, 0.7422, 0.5209], ["O", "4e", 0.4295, 0.1655, 0.6568]], "starting_structure": "a measured one from the Crystallography Open Database"}, "the_guest's_place_in_r²SCAN_as_fractions_of_the_cell": [0.414, 0.104, 0.338], "nearby_atoms_in_r²SCAN_in_Å_from_the_guest_with_x_along_a_and_y_in_the_plane_of_a_and_b": [["Be", 0.0, 0.0, 0.0], ["O", 0.25, 1.18, -0.95], ["O", 0.88, -1.28, -0.01], ["O", -0.12, 0.38, 1.54], ["Hf", 1.55, -0.77, 1.95], ["O", 2.62, 0.82, 0.73], ["O", -2.64, 0.89, 0.86], ["O", -1.63, -1.87, -1.76], ["O", -2.17, 0.83, -1.99], ["O", -2.11, -1.97, 1.01], ["Hf", 1.96, 2.28, -0.69], ["Hf", -1.37, 1.79, 2.31], ["Hf", -0.53, 1.78, -2.8], ["O", 0.36, -2.25, 2.62]]}, "notes": {"on all the methods": ["These values are for this defect alone, spread at random, with no clusters or precipitates. The higher concentrations may be far more than the crystal can dissolve.", "A charged defect comes with free carriers or with other defects that balance its charge, and their own scattering is left out, as is any heat that carriers conduct. For a shallow dopant, the free carriers can scatter more than the dopant does.", "The charge's pull on the ions is included only within the supercell. In 16 tests in r²SCAN, carrying it on to 11 Å by Coulomb's law typically raised the added resistivity by about 10% (from −4 to +21%), so it's probably a little low here, unless other charges screen that pull. The rates at the lowest frequencies typically rose by half, and at most nearly threefold, while some others fell. In 56 more tests it moved the lowest resonance by over 10% in about a tenth, and at most by a factor of two.", "In r²SCAN the guest has moved 1.0 Å off the site of the Hf that it replaces, so it isn't a plain substitution, and is more like an interstitial beside a vacancy.", "Spin–orbit coupling is left out.", "In r²SCAN, the added resistivity at 1e20 per cm³ changes by 0.83% without the finest mesh of wavevectors, by relaxation times, and by 4.7% if the second neighbours' own force constants come from the strain alone.", "One of the pure crystal's shear moduli can be found from its long waves in two ways, which elasticity requires to agree. As speeds of sound, they differ by 9% in r²SCAN, probably from errors in the supercell's most distant force constants. ", "The fit of r²SCAN's third-order constants leaves 9.4% of the cubic forces unexplained, against 3 to 6% in most of our crystals, so the pure crystal's scattering is less sure.", "The pure crystal's own force constants and scattering rates were calculated once beforehand, in 731 core-hours, which the runs below leave out.", "VASP prints its BRMIX warning once in a charged cell's first, rough run, since that starts from neutral atoms' density. That one is harmless."]}, "run_times": ["r²SCAN relaxation in VASP (72 atoms): 674 s on 16 vCPUs (Intel Xeon).", "r²SCAN force constants in VASP, 4 runs (72 atoms): 681 to 1,948 s each on 16 vCPUs (AMD EPYC, Intel Xeon).", "the change in the force constants, and the supercell's stability, 4 runs: 1 to 3 s each on 4 vCPUs (AMD EPYC, Intel Xeon).", "r²SCAN relaxation in VASP (144 atoms): 877 s on 32 vCPUs (Intel Xeon).", "r²SCAN force constants in VASP, 4 runs (144 atoms): 1,531 to 2,551 s each on 32 vCPUs (AMD EPYC, Intel Xeon).", "the T-matrix, and the Boltzmann equation in phono3py, 3 runs: 118 to 233 s each on 16 vCPUs (AMD EPYC, Intel Xeon).", "the scattering's phase shifts, for any resonances, 3 runs: 49 to 55 s each on 16 vCPUs (AMD EPYC).", "HSE06 relaxation in VASP (72 atoms): 1,681 s on 16 vCPUs (AMD EPYC).", "HSE06 force constants in VASP, 8 runs (72 atoms): 1,551 to 2,618 s each on 16 vCPUs (AMD EPYC, Intel Xeon).", "PBEsol relaxation in VASP (72 atoms): 227 s on 16 vCPUs (AMD EPYC).", "PBEsol force constants in VASP (72 atoms): 1,968 s on 16 vCPUs (AMD EPYC)."]}